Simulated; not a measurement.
{"formula": "SnNb2O6", "space_group": "C2/c", "property": "point defect", "of": {"defect": "Cl on O's site", "site": ["O", "8f", 0.0729, 0.0804, 0.5931]}, "method": {"name": "HSE06 supercell at one k-point, with the atoms held where r²SCAN left them after a search in PBEsol, and corrected for its size", "program": "VASP 6.6.1, with our DFT code for the band gap and the permittivities, and pydefect 0.10.1 for the correction", "known_error": "Twenty donors' levels were 0.13 eV from measured ones on average, but the eight deeper than 0.1 eV were 0.3 off and the worst 1.2."}, "notes": ["VASP then ran HSE06 on three of the defect's structures and on the perfect cell, with the atoms held. Those are the states that were stable in r²SCAN or might become so, and the hybrid hasn't tested any other charge. The valence-band top is the perfect cell's highest level, moved by r²SCAN's step from its k-point to the true top, and the gap of 2.5 eV is HSE06's by our DFT code. These values leave out spin–orbit coupling, which hardly changes the ground state's gap.", "Only the nearest neighbours are listed, so longer bonds may be left out.", "The remaining notes are on the crystal's structure and ground state.", "The gap in r²SCAN is typically 20 to 30% too narrow, by our tests."], "caution": "Some of these results are doubtful; see the notes after them.", "values": {"host_band_gap_eV": 2.5, "stable_charges": [1, 0, -1], "transition_levels": [{"charges": "+1/0", "above_valence_band_eV": 1.96, "below_conduction_band_eV": 0.55}, {"charges": "0/-1", "above_valence_band_eV": 2.18, "below_conduction_band_eV": 0.33}]}, "structure": {"cell": {"a": 17.168, "b": 4.892, "c": 5.586, "beta": 91.4}, "sites": [["Sn", "4e", 0, 0.2273, 0.25], ["Nb", "8f", 0.1699, 0.2407, 0.6749], ["O", "8f", 0.0729, 0.0804, 0.5931], ["O", "8f", 0.1435, 0.4605, 0.9267], ["O", "8f", 0.2192, 0.0607, 0.3508]], "relaxed_in": "r²SCAN", "starting_structure": "a measured one from the Crystallography Open Database"}, "ground_state": {"method": "r²SCAN", "program": "our DFT code", "energy_above_hull_meV_per_atom": 0, "magnetic_order": "none"}, "notes_on_the_results": {"notes": ["Charges from +1 to −1 were calculated, in a supercell of 72 atoms whose images lie 10.4 Å apart. There, at one mean-value k-point, away from Γ, VASP relaxed eleven defect structures with PBEsol, and then, with r²SCAN, the best at each charge that the defect held. A relaxation stops, often at its first step in the second functional, once it is predicted to gain under 4 meV more in the first or 8 meV in the second, and that gain is counted. One that runs out of steps may have up to 50 meV left. The size correction (after Kumagai and Oba) uses a static permittivity of 20 to over 200 by axis. Of three sites it is on the one that is lowest at a charge of +1, by 0.26 and 0.66 eV in PBEsol. Its other charges were started only there, and on another site its levels may differ.", "As the Fermi level rises through the gap, the defect's charge goes from +1 to 0, then −1. (+1/0) lies 1.96 eV above the valence-band top and 0.55 eV below the conduction-band bottom. (0/−1) lies 2.18 eV above the valence-band top and 0.33 eV below the conduction-band bottom.", "Counting from the valence-band top, the study from r²SCAN's energies, in the same gap, has (+1/0) at 2.09 eV. That study's energy at a charge of 0 isn't plain r²SCAN's, whose self-interaction tends to spread a carrier. The trapped electron's energy is taken from its orbital, as calculated in the same structure without that carrier.", "At a charge of +1, it has 1 Nb at 2.40 Å, 2 Sn at 2.67 Å and 1 O at 2.74 Å, where O had 1 Nb at 1.89 Å, 2 Sn at 2.16 to 2.37 Å and 1 O at 2.80 Å, and one Sn atom has moved 0.8 Å away from the defect's site. At a charge of 0, with one unpaired electron and 68% of the atoms' spin on one Nb, it has 1 Nb at 2.39 Å, 2 Sn at 2.63 to 2.70 Å and 1 O at 2.73 Å, where O had 1 Nb at 1.89 Å, 2 Sn at 2.16 to 2.37 Å and 1 O at 2.80 Å, and lies 0.3 Å off the site, and one Sn atom has moved 0.8 Å away from the defect's site. At a charge of −1, it has 1 Nb at 2.43 Å, 2 Sn at 2.65 to 2.69 Å and 3 O at 2.72 to 2.94 Å, where O had 1 Nb at 1.89 Å, 2 Sn at 2.16 to 2.37 Å and 3 O at 2.73 to 2.90 Å, and lies 0.3 Å off the site, and one Sn atom has moved 0.8 Å away from the defect's site.", "At a charge of −1, HSE06 leaves a force of 0.8 eV/Å, net of any in the perfect cell, on an atom, so that state might gain up to some tenths of an eV by relaxing. With self-interaction taken out, the study in r²SCAN traps an electron 0.41 eV from the conduction-band bottom, at a charge of 0. Methods can differ by half an eV or more on such a carrier, even on one structure.", "The charge 0 is stable by only 0.11 eV, which is within this method's error, so it may not be stable at all. In such a compound of Nb, HSE06's gap may be too wide as well as too narrow, and the levels' depths err with it."]}, "run_times": {"this_property": ["Our DFT code, r²SCAN single point (18 atoms, 36 k-points): 10 s on 4 vCPUs (Intel Xeon Platinum 8488C).", "Our DFT code, HSE06 single point with band energies (18 atoms, 36 k-points, bands at 3 k-points): 58 s on 16 vCPUs (AMD EPYC).", "Our DFT code, r²SCAN single point with band energies (18 atoms, 100 k-points, bands at 4 k-points): 18 s on 4 vCPUs (AMD EPYC 9R45).", "Our DFT code, r²SCAN DFPT Γ-point phonons, permittivity and Born charges with their ground state (18 atoms, 72 k-points, 72-point k-mesh for the density and further k-points of its own for the field's response): 53 s on 16 vCPUs (Intel Xeon).", "Our DFT code, r²SCAN DFPT Γ-point phonons with their ground state (18 atoms, 270 k-points): 3.0 min on 16 vCPUs (Intel Xeon).", "pydefect, finite-size charge corrections, 15 runs: 2 to 4 s each on 4 vCPUs, summing to 38 s.", "Its runs, timed or not, include those on the perfect crystal, and the semilocal search for the defect's structures."]}}